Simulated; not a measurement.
{"formula": "Mg3NiAl3Ge2", "space_group": "P-62m", "property": "plasma frequency and Fermi velocity", "method": {"name": "r²SCAN", "program": "The DFT code and BoltzTraP2 26.3.1", "known_error": "In our tests on 28 metals, its plasma frequencies missed the measured ones by 13% in the median and were mostly too high, most of all in the magnets Fe and FeSn, at 1.7 and 2.6 times the measured."}, "notes": ["BoltzTraP2 interpolated the bands from 126 irreducible k-points. The sums over the Fermi surface are at 300 K, without spin–orbit coupling. The plasma frequency is Drude's, unscreened. All electrons are taken to have one mean free path λ, which isn't calculated. Correlations that make electrons heavier are left out."], "structure": {"cell": {"a": 6.709, "c": 3.88}, "sites": [["Mg", "3f", 0.3938, 0, 0], ["Ni", "1a", 0, 0, 0], ["Al", "3g", 0.7641, 0, 0.5], ["Ge", "2d", "1/3", "2/3", 0.5]], "relaxed_in": "r²SCAN", "starting_structure": "a calculated one from the Alexandria database"}, "values": {"plasma_frequency_eV": 4.3, "rms_fermi_velocity_1e5_m_per_s": 8.34, "resistivity_times_mean_free_path_1e-16_ohm_m2": 23.5, "lowest_plasma_frequency_eV": 3.53, "highest_plasma_frequency_eV": 5.51, "resistivity_times_mean_free_path_along_best_axis_1e-16_ohm_m2": 15.5, "resistivity_times_mean_free_path_along_worst_axis_1e-16_ohm_m2": 31.8}, "ground_state": {"method": "r²SCAN", "program": "dft", "energy_above_hull_meV_per_atom": 67, "magnetic_order": "none"}, "notes_on_the_results": {"notes": ["The plasma frequency is 3.53 eV in the ab plane and 5.51 along c, with a root mean square of 4.30. On their own k-mesh, these sums have 0.17 states per eV and atom at the Fermi level.", "The resistivity times λ is 31.8 × 10⁻¹⁶ Ω m² in the ab plane and 15.5 along c, with a harmonic mean of 23.5."]}, "run_times": {"this_property": ["r²SCAN single point with band energies, 2 runs (9 atoms, 360 k-points): 15 s (bands at 56 k-points) and 18 s (bands at 126 k-points) on 4 vCPUs (AMD EPYC).", "r²SCAN single point with band energies (9 atoms, 360 k-points, bands at 320 k-points): 14 s on 16 vCPUs (AMD EPYC).", "BoltzTraP2, band interpolation and Boltzmann transport, 2 runs (9 atoms, 6 bands): 10 s (56 irreducible k-points) and 11 s (126 irreducible k-points) on 4 vCPUs (Intel Xeon).", "Together these used 7.3 vCPU-minutes."]}}